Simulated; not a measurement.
{"formula": "Li2GeO3", "space_group": "Cmc2_1", "property": "relaxed structure and ground state", "method": {"name": "optB86b-vdW", "program": "VASP 6.6.1", "in_general": "The crystal is relaxed with density functional theory in VASP, a plane-wave PAW code, using optB86b-vdW, a nonlocal van der Waals functional, with spin. DFT starts from a learned potential's guess (PET-MAD or PET-OMat) where that lies near the starting structure, and from the starting structure too where the guess goes far. A few collinear magnetic orders are tried wherever a moment survives, and the relaxation keeps the starting symmetry unless such an order lowers it. All this is at 0 K, for perfectly ordered crystals, without zero-point energy, spin–orbit coupling or a Hubbard U. VASP gives the energies, forces and stresses, and our own optimiser moves the atoms and the cell, with the stress corrected for the finite cutoff."}, "values": {"volume_Å3_per_atom": 10.73, "density_g_per_cm3": 3.47, "formation_energy_eV_per_atom": -2.098, "band_gap_eV": 3.68, "least_direct_gap_eV": 3.77, "magnetic_order": "none"}, "structure": {"cell": {"a": 9.628, "b": 5.475, "c": 4.884}, "sites": [["Li", "8b", 0.1747, 0.1587, 0], ["Ge", "4a", 0, 0.3207, 0.4915], ["O", "4a", 0, 0.3627, 0.8648], ["O", "8b", 0.154, 0.1812, 0.3973]], "relaxed_in": "optB86b-vdW", "starting_structure": "a measured one from the Crystallography Open Database", "before_relaxation": {"space_group": "Cmc2_1", "cell": {"a": 9.634, "b": 5.481, "c": 4.843}, "sites": [["Li", "8b", 0.1758, 0.156, 0], ["Ge", "4a", 0, 0.3218, 0.4847], ["O", "4a", 0, 0.3685, 0.855], ["O", "8b", 0.1522, 0.1827, 0.3933]]}}, "measured": ["Measured at an unlisted temperature: a = 9.634 Å, b = 5.481 Å and c = 4.843 Å (Zeitschrift für Kristallographie 154, 77, 1981; COD 8103600). The relaxed volume is 0.7% larger. In the measured cell, the relaxed fractional coordinates put every atom within 0.05 Å of its measured place."], "notes_on_the_results": {"notes": ["Relaxed Li₂GeO₃: space group Cmc2_1, 12 atoms in the primitive cell, 10.73 Å³ per atom, 3.47 g/cm³", "Neighbours: Li has 4 O at 1.93 to 2.12 Å [LiO₄ tetrahedron, angles 101 to 117°]. Ge has 4 O (2 at 1.73 and 2 at 1.84 Å) [GeO₄ tetrahedron, angles 102 to 118°]. O1 has 2 Ge at 1.84 Å (117° apart) and 2 Li at 2.12 Å. O2 has 1 Ge at 1.73 Å and 3 Li (1 at 1.93, 1 at 1.94 and 1 at 1.95 Å). The shortest Li–Li distance is 3.00 Å, Li–Ge 3.06 Å and Ge–Ge 3.13 Å.", "Formation energy: −2.098 eV per atom, from bcc Li (space group Im-3m), Ge (space group Fd-3m) and O₂ molecules.", "Magnetism: no moments survive from a start with parallel spins.", "Band gap (optB86b-vdW): 3.68 eV, indirect, from the zone-boundary point k = (0, 0, 0.5) to Γ. The least direct gap is 3.77 eV, at Γ. Here k is in the reciprocal axes of the conventional cell."]}, "run_times": {"this_calculation": ["VASP, optB86b-vdW single point, 2 runs (12 atoms): 42 s (48 k-points, spin-polarised, light settings) and 58 s (144 k-points) on 16 vCPUs.", "The learned potential PET-OMat, finite-difference Hessian to precondition DFT's relaxation (12 atoms): 12 s on 4 vCPUs (AMD EPYC).", "VASP, optB86b-vdW relaxation (12 atoms, 48 k-points, 3 steps): 1.7 min on 16 vCPUs (AMD EPYC).", "VASP, optB86b-vdW single point with band energies (12 atoms, 72 k-points, bands at 128 k-points): 90 s on 16 vCPUs (AMD EPYC).", "Together these used 78 vCPU-minutes."]}}